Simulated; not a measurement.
{"formula": "Sr6CaHf(BO3)6", "space_group": "R-3", "property": "point defect", "of": {"defect": "La on Sr's site"}, "method": {"name": "HSE06 supercell at one k-point, with the atoms held where r²SCAN left them after a search in PBEsol, and corrected for its size", "program": "VASP 6.6.1, with our DFT code for the band gap and the permittivities, and pydefect 0.10.1 for the correction"}, "notes": ["Charges from +1 to −3 were calculated, in a supercell of 128 atoms whose images lie 12.3 Å apart. There, at one mean-value k-point, away from Γ, VASP relaxed 19 defect structures with PBEsol, and then, with r²SCAN, the best at each charge that the defect held. A relaxation stops, often at its first step in the second functional, once it is predicted to gain under 4 meV more in the first or 8 meV in the second, and that gain is counted. One that runs out of steps may have up to 50 meV left. The size correction (after Kumagai and Oba) uses a static permittivity of 11.5 to 11.7 by axis.", "This La has its usual valence at a charge of +1, so at −1 and −3 the last electrons may be trapped on the host's atoms beside it. Only the nearest neighbours are listed, so longer bonds may be left out.", "The remaining notes are on the crystal's structure and ground state.", "The gap in r²SCAN is typically 20 to 30% too narrow, by our tests."], "caution": "Some of these results are doubtful; see the notes after them.", "structure": {"cell": {"a": 12.291, "c": 9.325}, "sites": [["Sr", "18f", 0.0362, 0.4666, 0.3128], ["Ca", "3a", 0, 0, 0], ["Hf", "3b", 0, 0, 0.5], ["B", "18f", 0.0597, 0.1961, 0.2376], ["O", "18f", 0.0068, 0.2641, 0.1906], ["O", "18f", 0.0345, 0.8669, 0.1538], ["O", "18f", 0.0437, 0.1587, 0.3825]], "relaxed_in": "r²SCAN", "starting_structure": "a calculated one from the Materials Cloud three-dimensional crystals database, as copied in the data set Massive Atomic Diversity"}, "values": {"host_band_gap_eV": 6.46, "stable_charges": null, "transition_levels": [{"charges": "+1/-1", "above_valence_band_eV": null, "below_conduction_band_eV": null}, {"charges": "-1/-3", "above_valence_band_eV": null, "below_conduction_band_eV": null}]}, "ground_state": {"method": "r²SCAN", "program": "our DFT code", "energy_above_hull_meV_per_atom": 0, "magnetic_order": "none"}, "notes_on_the_results": {"notes": ["VASP then ran HSE06 on five of the defect's structures and on the perfect cell, with the atoms held. Those are the states that were stable in r²SCAN or might become so, with any other spin that lay lowest in PBEsol but that neither of the two could hold, and the hybrid hasn't tested any other charge. The valence-band top is the perfect cell's highest level, moved by r²SCAN's step from its k-point to the true top, and the gap of 6.5 eV is HSE06's by our DFT code. These values leave out spin–orbit coupling, which narrows the ground state's gap by 0.03 eV.", "The study in r²SCAN has these doubts. At a charge of 0 the electron settles on La, whose empty 4f levels r²SCAN puts too low, so that charge's energy and levels aren't settled. Whether a charge more negative than 0 is stable isn't known, since that turns on an energy that this method can't give. The hybrid ran only on its structures, so a level beside a charge of 0 isn't settled here either.", "As the Fermi level rises through the gap, the defect's charge seems to go from +1 to −1, then −3. (+1/−1) isn't settled: at a charge of 0, the study in r²SCAN, with self-interaction taken out, traps its electron, and the hybrid binds it less than that study does, and by under 0.6 eV if at all, on a structure from that study. Whatever that state's energy, the charges +1 and −1 cross 5.61 eV above the valence-band top and 0.86 eV below the conduction-band bottom, so the donor level is at least that deep. The charge of −1 may not be stable at all, since the state at a charge of 0 may lie lower. (−1/−3) isn't settled, and came out 6.27 eV above the valence-band top and 0.20 eV below the conduction-band bottom. It takes more than one electron at once (negative U), and there the charge −2 lies 0.20 eV higher.", "Counting from the valence-band top, the study from r²SCAN's energies, in the same gap, has (+1/0) at 4.64 eV; (0/−3) unsettled at 6.33 eV. That study's energy at a charge of 0 isn't plain r²SCAN's, whose self-interaction tends to spread a carrier. The trapped electron's energy is taken from its orbital, as calculated in the same structure without that carrier. Not all of that study's levels are settled.", "At a charge of +1, it has 9 O at 2.45 to 2.87 Å and 2 B at 2.90 to 2.94 Å, where Sr had 9 O at 2.48 to 2.91 Å and 2 B at 2.95 to 2.99 Å. At a charge of −1, it has 8 O at 2.35 to 2.87 Å and 3 B at 2.72 to 3.12 Å, where Sr had 9 O at 2.48 to 2.91 Å and 2 B at 2.95 to 2.99 Å (of which 1 O is now 3.20 Å away), and lies 0.3 Å off the site. At a charge of −3, it has 7 O at 2.36 to 2.95 Å and 3 B at 2.81 to 3.12 Å, where Sr had 9 O at 2.48 to 2.91 Å and 2 B at 2.95 to 2.99 Å (of which 2 O are now 3.00 to 3.27 Å away), and lies 0.3 Å off the site.", "With self-interaction taken out, the study in r²SCAN traps an electron 1.82 eV from the conduction-band bottom, at a charge of 0. Methods can differ by half an eV or more on such a carrier, even on one structure.", "Where La has a partly filled d or f shell, its levels are less sure, since its structures and spins come from semilocal functionals, and a hybrid too can misplace such a shell. That near the conduction-band bottom, and at so high a charge, (−1/−3) may not lie in the gap at all, given the error of the correction for the cell's size.", "These further numbers aren't settled. A state at a charge of 0 isn't counted, since a carrier is bound less than in r²SCAN with its self-interaction taken out. If it is counted, then by HSE06's own states, at +1, 0, −1, −2 and −3, the metastable (+1/0) lies 0.11 eV below the conduction-band bottom.", "HSE06 often makes so wide a gap too narrow, by a few tenths of an eV or, in the widest, by over 2 eV, so levels may lie further from one edge or both than is given, and one just inside the true gap may be missed."], "on_the_method": {"known_error": "Twenty donors' levels were 0.13 eV from measured ones on average, but the eight deeper than 0.1 eV were 0.3 off and the worst 1.2."}}, "run_times": {"this_property": ["Our DFT code, HSE06 single point with band energies (32 atoms, 3×3×3 k-mesh, bands at 1 k-point): 1.8 min on 16 vCPUs (AMD EPYC).", "Our DFT code, r²SCAN single point with band energies (32 atoms, 54 k-points, bands at 4 k-points): 8 s on 16 vCPUs (AMD EPYC).", "Our DFT code, r²SCAN DFPT Γ-point phonons, permittivity and Born charges with their ground state (32 atoms, 3×3×3 k-mesh, further k-points of its own for the field's response): 65 s on 16 vCPUs (AMD EPYC).", "pydefect, finite-size charge corrections, 31 runs: 2 to 6 s each on 4 vCPUs, summing to 77 s.", "Its runs, timed or not, include those on the perfect crystal, and the semilocal search for the defect's structures."]}}